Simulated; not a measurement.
{"formula": "YWC2", "space_group": "Pnma", "property": "orbital make-up of the electronic states", "method": {"name": "r²SCAN, with Löwdin's projections of the states", "program": "our DFT code", "known_error": "In our tests on 61 crystals, our DFT code and VASP agreed within 0.05 eV on a centre and 1 point on a share nine times in ten, but another choice of orbitals often changes a share by 10 to 60% of itself, and typically moves a centre by 0.1 eV, or by 0.3 for an early metal's d and 0.7 for a metal's p."}, "notes": ["Our DFT code projects the states on free atoms' orbitals, made orthogonal by Löwdin's method, and our own script averages over energy, so counts and shares are approximate.", "A shell's centre is the mean energy of the middle 80% of its filled states, over all its element's atoms, and its marks are the means around their 10% and 90% points. Its count includes its share of the bonds, so a formally empty shell has one too.", "Energies are from the Fermi level, and states are counted down to −17 eV. A shell may have gaps between its marks, so its centre is a mean and needn't be a level. Weight in a distant band can pull a mark far out, and the centre too.", "Densities of states are of both spins, and are converged to about 5%, except beside narrow peaks and in dips. Those at the Fermi level are averaged over about 0.1 eV, so beside a steep edge they take in its tail.", "The rest of the states lies in shells that aren't named, such as most elements' outer s, or in no orbital, as between the atoms. Most metals' empty p shells aren't projected on, so their neighbours' counts and shares take in part of that weight.", "The d shell of Y is wide enough to take in part of the neighbours' states, so its weight in the filled states and at the Fermi level can be too high.", "These states are calculated without spin–orbit coupling, which would split W 5d."], "values": {"filled_shells": {"Y 4d": {"electrons_per_atom": 2.0, "centre_eV": null, "lower_mark_eV": null, "upper_mark_eV": -0.8}, "W 5d": {"electrons_per_atom": 4.6, "centre_eV": null, "lower_mark_eV": null, "upper_mark_eV": -1.2}, "C 2p": {"electrons_per_atom": 3.3, "centre_eV": -3.64, "lower_mark_eV": -5.6, "upper_mark_eV": -1.4}}, "states_at_the_fermi_level_per_eV_per_atom": 0.28, "mean_states_per_eV_per_atom_in_ranges_from_the_fermi_level": {"−1.5 to 0 eV": 0.28, "−0.3 to 0 eV": 0.26, "0 to 0.3 eV": 0.36, "0 to 1.5 eV": 0.29}, "shares_at_the_fermi_level_percent": {"W 5d": 43, "C 2p": 27, "Y 4d": 25, "the rest": 5}, "states_at_the_fermi_level_per_eV_per_atom_of_its_element": {"Y 4d": 0.29, "W 5d": 0.49, "C 2p": 0.15}}, "structure": {"cell": {"a": 5.72, "b": 3.38, "c": 10.775}, "sites": [["Y", "4c", 0.0867, 0.25, 0.1372], ["W", "4c", 0.4026, 0.25, 0.8887], ["C", "4c", 0.159, 0.25, 0.7527], ["C", "4c", 0.2204, 0.25, 0.4824]], "relaxed_in": "r²SCAN", "starting_structure": "a calculated one from the Materials Project"}, "ground_state": {"method": "r²SCAN", "program": "our DFT code", "energy_above_hull_meV_per_atom": 6, "magnetic_order": "none"}, "notes_on_the_results": {"notes": ["Part of Y 4d lies far down, among the s bands, which pull its lower mark down to −11.0 eV, and can pull its centre too, which comes out at −4.04 eV, so neither is given as a value.", "Part of W 5d lies far down, among the s bands, which pull its lower mark down to −9.3 eV, and can pull its centre too, which comes out at −4.23 eV, so neither is given as a value.", "Within 1.5 eV of the Fermi level the density of states, per eV and atom and averaged over about 0.1 eV, is highest (0.47) at the upper end of that range. Within 1.5 eV of the Fermi level it is lowest (0.14) at +0.85 eV."]}, "run_times": {"this_property": ["Our DFT code, r²SCAN single point with density of states (16 atoms, 264 k-points, 1,368-point k-mesh for the density of states): 18 s on 16 vCPUs (AMD EPYC)."]}}